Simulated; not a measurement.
{"material": "amorphous Hf₀.₉Mg₀.₁O₁.₉ on GaN", "family": "amorphous insulators on GaN and silicon carbide", "design": {"channel": "GaN", "host": "Hf", "guest": "Mg", "share": 0.1, "nitrogen": 0}, "what": "band alignment of amorphous Hf₀.₉Mg₀.₁O₁.₉ on GaN(0001)", "method": "The line-up is the mean of 10 stacks in r²SCAN, and the insulator's edges are the median of 6 vibrating cells in dielectric-dependent PBE0. All were quenched with the learned potential PET-MAD. The channel's edges are HSE06's, with spin–orbit coupling. The code is our DFT code, but for the channel's lattice and spin–orbit shift and the permittivity, which are VASP's. The interfaces are abrupt, with no interlayer. A stack has a gap if r²SCAN gives it over 0.3 eV at its one k-point. The others are averaged in, and the barriers are unsound if they are the majority. The optical permittivity is from r²SCAN in VASP.", "check_against_measurements": {"summary": "Barriers for holes were compared with 18 photoemission values from three groups, mostly of simple oxides on GaN. A change of insulator within one group's values was 0.63 eV off, against 1.03 eV for predicting no change, but among the metal oxides alone it was hardly better than predicting no change. Barriers for electrons failed the same check (1.6 eV off, no better than no change), and oxynitrides, the interface's own dipole and the other properties are unchecked.", "properties": {"barrier for holes": {"bar": "missed, with an error in a change of 0.63 eV, where 0.5 was allowed and predicting no change gives 1.03", "least_change_taken_as_resolved": "0.65 eV"}}, "failed": {"barrier for electrons": "an error in a change of 1.63 eV, against a bar of 0.50 and 1.60 for predicting no change"}}, "known_limit": "Against 12 measured cases on GaN and SiC, ten of this method's conduction edges were within about 0.8 eV, as often high as low. MgO's was about 3 eV too low, and that of an oxide of Al and Ti 1.5 eV too high. So a change in the barrier for electrons between insulators was no better than predicting none.", "caveats": ["By our own rule, a cell is partly crystallised if its cations' strongest Bragg peak is over half a perfect crystal's. Glassy ones have 0.15 to 0.4 of it, and some lie between.", "The hybrid's gaps of these glasses can miss those of real films by about 2 eV either way. Silica's is 9.9 eV against a measured 8.9 (Afanas'ev and Stesmans, 2000), and MgO's barriers on GaN are 2.3 eV for holes and 0.1 for electrons, against a measured 1.2 and 2.8 (Supardan and colleagues, 2019)."], "against_photoemission": "This very pair wasn't compared. In the check's HfO₂ on GaN, the barrier for holes is 0.31 eV above the median of 2 series of measurements (whose values span 1.3 eV). This design may miss by another amount.", "percent_of_stacks_with_a_gap": 100.0, "channel_gap_ev": 3.154, "values": {"electron_barrier_ev": 1.84, "hole_barrier_ev": 0.997, "insulator_gap_ev": 5.991, "density_g_cm3": 8.674, "optical_permittivity": 4.077}, "standard_errors_of_sampling": {"electron_barrier_ev": 0.106, "hole_barrier_ev": 0.091, "insulator_gap_ev": 0.085, "density_g_cm3": 0.077, "optical_permittivity": 0.036}, "partly_crystallised_but_counted_with_the_rest": {"stacks": "0 of 10", "cells_of_the_glass": "0 of 6"}, "definitions": "The barrier for holes is the channel's valence edge less the insulator's, and that for electrons is the insulator's conduction edge less the channel's. By our own rule, the glass's valence edge passes over one filled level for every 20 anions, which in oxides usually puts it 0.2 to 0.7 eV under the highest, and with nitrogen can put it further. Its conduction edge passes over up to as many empty levels that are spread over fewer than ten atoms.", "run_times": ["r²SCAN and HSE06 on the channel's crystal in our DFT code (4 atoms): 11 s on 16 vCPUs (Intel Xeon).", "melt, quench and vibrations of the glass with PET-MAD, 6 runs (104 atoms): 1,799 to 2,653 s each on 4 vCPUs (AMD EPYC).", "r²SCAN relaxation of the glass in our DFT code, 6 runs (104 atoms): 200 to 712 s each on 16 vCPUs (AMD EPYC).", "levels of the glass in our DFT code, once with HSE06 and twice with dielectric-dependent PBE0, 6 runs (104 atoms): 451 to 629 s each on 16 vCPUs (AMD EPYC).", "melt and quench of the insulator on the channel with PET-MAD, 10 runs (284 atoms): 1,389 to 2,737 s each on 16 vCPUs (AMD EPYC).", "r²SCAN relaxation of the stack in our DFT code, 10 runs (374 atoms): 408 to 1,107 s each on 16 vCPUs (AMD EPYC, Intel Xeon)."]}